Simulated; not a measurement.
{"formula": "MgFeV(P2O7)2", "space_group": "P1", "property": "relaxed structure and formation energy", "method": {"name": "r²SCAN+U (U = 2.5 eV on Fe and 1 eV on V)", "program": "dft", "known_error": "On oxides and halides with a U in our tests, it missed measured formation enthalpies by 0.03 eV per atom and volumes by 1% on average. Its competing phases and elements may have used any of our builds. Put on one zero, their energies agreed within 0.13 meV per atom in nine of ten, but about one magnetic run in fifty ended in another state."}, "notes": ["A learned potential took the relaxation's first steps, and DFT finished it. No distortion of lower symmetry was looked for, except any that an order of spins or orbitals brings, so the crystal may be unstable against one.", "The hull is built from a list of measured and predicted phases of these elements, in the same method. Most of those were relaxed by a learned potential and then loosely by DFT, which in a few left the potential's cell as it was.", "The energies of the metals with a U, and of O₂, F₂ and Cl₂, each have a shift that is fitted to measured formation enthalpies.", "A label such as P1 counts that element's sites, in the structure's order.", "The formation energy is relative to hcp Mg, Fe's fitted energy, V's fitted energy, black P (measured enthalpies usually start from red P or else from white P, which lies higher) and O₂'s fitted energy.", "Its gap is called direct or indirect in the zone of the magnetic cell, which is twice as large as the crystal's primitive cell and folds its bands.", "In our tests on oxides, the gap in r²SCAN with a U missed measured ones by 0.5 eV on average, and was about as often too wide as too narrow.", "r²SCAN+U can choose the wrong magnetic order, or give one to a crystal that really has none."], "caution": "Some of these results are doubtful; see the notes after them.", "structure": {"cell": {"a": 5.016, "b": 6.961, "c": 8.034, "alpha": 90.27, "beta": 90.23, "gamma": 106.42}, "sites": [["Mg", "1a", 0.0023, 0.0039, -0.0038], ["Fe", "1a", 0.8983, 0.6511, 0.671], ["V", "1a", 0.5144, 0.2258, 0.2016], ["P", "1a", 0.0956, 0.4466, 0.0059], ["P", "1a", 0.3194, 0.432, 0.5031], ["P", "1a", 0.4614, 0.8355, 0.9336], ["P", "1a", 0.9383, 0.0409, 0.4121], ["O", "1a", 0.1075, 0.0307, 0.2523], ["O", "1a", 0.1399, 0.5727, 0.5161], ["O", "1a", 0.1315, 0.2056, 0.533], ["O", "1a", 0.2308, 0.8799, 0.8328], ["O", "1a", 0.2533, 0.285, 0.0072], ["O", "1a", 0.3226, 0.6548, 0.0543], ["O", "1a", 0.4379, 0.4367, 0.3295], ["O", "1a", 0.5407, 0.4636, 0.6372], ["O", "1a", 0.6016, 0.0153, 0.0465], ["O", "1a", 0.6794, 0.1067, 0.3749], ["O", "1a", 0.7081, 0.7941, 0.8488], ["O", "1a", 0.8757, 0.4142, 0.1378], ["O", "1a", 0.8662, 0.8522, 0.5121], ["O", "1a", 0.9909, 0.4668, 0.8333]], "relaxed_in": "r²SCAN+U (U = 2.5 eV on Fe and 1 eV on V)", "before_relaxation": {"source": "a calculated one from the Materials Project", "space_group": "P1", "cell": {"a": 5.064, "b": 7.053, "c": 8.16, "alpha": 90.2, "beta": 90.18, "gamma": 106.1}, "sites": [["Mg", "1a", 0, 0, 0], ["Fe", "1a", 0.8986, 0.6529, 0.6703], ["V", "1a", 0.5134, 0.2238, 0.2012], ["P", "1a", 0.0908, 0.4441, 0.0013], ["P", "1a", 0.3198, 0.4345, 0.501], ["P", "1a", 0.4599, 0.8313, 0.9354], ["P", "1a", 0.9455, 0.0447, 0.4149], ["O", "1a", 0.1135, 0.0313, 0.2553], ["O", "1a", 0.1339, 0.5705, 0.5138], ["O", "1a", 0.1402, 0.2077, 0.5337], ["O", "1a", 0.2308, 0.8793, 0.8364], ["O", "1a", 0.2447, 0.2809, 0.0065], ["O", "1a", 0.3196, 0.6483, 0.052], ["O", "1a", 0.4348, 0.4379, 0.3283], ["O", "1a", 0.5413, 0.4706, 0.6339], ["O", "1a", 0.5978, 0.0057, 0.0518], ["O", "1a", 0.6888, 0.1113, 0.377], ["O", "1a", 0.7081, 0.7934, 0.8499], ["O", "1a", 0.8669, 0.4138, 0.1298], ["O", "1a", 0.8755, 0.8582, 0.5154], ["O", "1a", 0.9923, 0.4672, 0.8293]]}}, "values": {"formation_energy_eV_per_atom": -2.458, "energy_above_hull_meV_per_atom": 60, "band_gap_eV": 1.54, "gap_is_direct": true, "least_direct_gap_eV": 1.54, "density_g_per_cm3": 2.96, "volume_Å3_per_atom": 12.81, "magnetic_order": "antiferromagnetic", "kind_of_order_is_decided_in_this_method": true, "net_moment_μB_per_formula_unit": 0.0, "dimensions_of_bonding": 3, "is_polar": true, "nearest_neighbours_Å": {"P–O": 1.5, "Fe–O": 1.91, "V–O": 1.91, "Mg–O": 2.01}, "neighbours": {"Mg": "5 O at 2.01 to 2.12 Å", "Fe": "6 O at 1.91 to 2.34 Å [FeO₆ octahedron, uneven bonds, angles 69 to 105°]", "V": "6 O at 1.91 to 2.15 Å [VO₆ octahedron, uneven bonds, angles 75 to 100°]", "P1, P2, P3 and P4": "4 O at 1.50 to 1.61 Å", "O1, O5 and O9": "1 P at 1.54 to 1.55 Å, 1 Mg at 2.01 to 2.12 Å and 1 V at 2.06 to 2.15 Å", "O2, O8, O13 and O14": "1 P at 1.50 to 1.51 Å and 1 Fe at 1.91 to 1.98 Å (P–O–Fe 135 to 160°)", "O3 and O6": "2 P at 1.59 to 1.61 Å (127 to 133° apart)", "O4 and O11": "1 P at 1.51 Å, 1 Mg at 2.08 to 2.11 Å and 1 Fe at 2.12 to 2.34 Å", "O7, O10 and O12": "1 P at 1.50 to 1.52 Å and 1 V at 1.91 to 1.98 Å (P–O–V 130 to 141°)"}, "shortest_distances_of_other_pairs_Å": {"Mg–V": 3.07, "Mg–Fe": 3.51}, "lowest_mixture_of_other_formulas": [{"formula": "MgP2O6", "space_group": "C2/c", "share_of_atoms": 0.429, "formation_energy_eV_per_atom": -2.693}, {"formula": "VPO4", "space_group": "Cmcm", "share_of_atoms": 0.286, "formation_energy_eV_per_atom": -2.574, "structure_is_from": "the Materials Project"}, {"formula": "FePO4", "space_group": "P-1", "share_of_atoms": 0.286, "formation_energy_eV_per_atom": -2.197, "structure_is_from": "the Materials Project"}], "energy_above_that_mixture_meV_per_atom": 60}, "notes_on_the_results": {"notes": ["Through its 5 O, Mg shares edges with 1 Fe, 1 V and 1 P, and corners with 1 V and 3 P. Through its 6 O, Fe shares an edge with 1 Mg, and corners with 6 P. Through its 6 O, V shares an edge with 1 Mg, and corners with 1 Mg and 6 P. Through their 4 O, P1 and P4 each share corners with 1 Mg, 1 Fe, 2 V and 1 P (P–O–P 127 to 133°). Through its 4 O, P2 shares corners with 2 Fe, 1 V and 1 P (P–O–P 133°). Through its 4 O, P3 shares an edge with 1 Mg, and corners with 1 Mg, 2 Fe, 1 V and 1 P (P–O–P 127°).", "The FePO₄ in the mixture lies 17 meV per atom below a measured form, which is in space group P3_121 (COD 1518115).", "No other structure of this formula was found to lie lower.", "Occupations of the d shells' natural orbitals, out of 1 for each spin, with U = 2.5 eV on Fe and 1 eV on V: Fe, majority 0.99 × 5 and minority 0.21, 0.19, 0.11, 0.10, 0.09; V, majority 0.99 × 2, 0.23, 0.21, 0.13 and minority 0.20, 0.18, 0.09, 0.07, 0.06.", "The electrons with a U may settle in several states, and this is the lowest that a search found in this cell."]}, "run_times": {"relaxation_and_ground_state": ["The learned potential PET-OMat, first guess at the structure, which DFT may not use (21 atoms): 14 s on 4 vCPUs (Intel Xeon).", "r²SCAN+U single point, 32 runs: from 12 s (21 atoms, 45 k-points, spin-polarised, light settings) to 2.8 min (42 atoms, 80 k-points, spin-polarised) on 16 vCPUs, summing to 24 min.", "r²SCAN+U single point (21 atoms, 45 k-points, light settings): 24 s on 4 vCPUs (Intel Xeon).", "r²SCAN+U search for the lowest filling of the orbitals (21 atoms, 12 k-points, spin-polarised, light settings): 2.4 min on 4 vCPUs (Intel Xeon).", "r²SCAN+U search for the lowest filling of the orbitals (42 atoms, 8 k-points, spin-polarised, light settings): 13 s on 16 vCPUs (AMD EPYC).", "r²SCAN+U relaxation, 3 runs (21 atoms): from 41 s (36 k-points, spin-polarised, 6 steps) to 45 s (45 k-points, 9 steps) on 16 vCPUs (Intel Xeon), summing to 2.1 min.", "r²SCAN+U single point with band energies, 2 runs (42 atoms, 80 k-points, spin-polarised): 2.6 min (bands at 37 k-points) and 4.2 min (bands at 107 k-points) on 16 vCPUs (Intel Xeon).", "Together these used 9.1 vCPU-hours."]}}